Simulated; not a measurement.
{"material": "Pm-3m LaZn(111) on P6₃22 Ni₃N(0001)", "family": "joints between two conductors", "design": {"substrate": "Ni3N", "film": "LaZn", "fit": 1}, "method": "One abrupt interface between two stoichiometric slabs in vacuum, at 0 K, with the film strained to the substrate. Indices are on the axes of each space group's standard setting. Each crystal was relaxed beforehand in r²SCAN+rVV10 in VASP. The learned potential PET-MAD ranked its faces and endings, and with D3 chose the arrangement, and but for magnetic metals and some other magnets set the film's thinning and inner displacements and each slab's far face, which DFT holds as they are. r²SCAN+rVV10 in our DFT code (PAW, 480 eV, dipole correction) relaxed up to 6 Å on each side of the interface, and the same atoms of each slab alone, for up to three pairs of endings. The values are those of the pair with the highest work of separation less the cost of its two cuts, which is the potential's less what the bare slabs gain in DFT.", "check_against_measurements": {"summary": "The works were compared with published values for 30 pairs. The 6 pairs of solid elements, whose values rest on estimated surface energies, were 0.27 J/m² off (root mean square), but the 24 of a metal on a carbide, nitride or boride, mostly measured as liquid drops and then raised by 28% (the median by which the solid metals' calculated surface energies exceed their liquids' measured surface tensions), were 1.3 J/m² too high on average, and their differences hardly beat predicting none (1.15 against 1.26 J/m²). The work functions of 41 faces, nearly all of elements, were 0.31 eV off, and 0.11 eV too low on average. Works between other compounds, and the distance, are unchecked. About a fifth of the library was added after this comparison: most of its magnets, ordered alloys and semimetals, every crystal of over 24 atoms, and those with Pr, Nd or a noble gas.", "properties": {"work of separation": {"bar": "missed, with an error in a change of 1.18 J/m², against a bar of 0.45 and 1.44 for predicting no change", "least_change_taken_as_resolved": "1.45 J/m²"}, "contact potential": {"bar": "missed, with an error in a change of 0.41 eV, against a bar of 0.30 and 0.82 for predicting no change", "least_change_taken_as_resolved": "0.45 eV"}}}, "warnings": ["Nothing tests how far the two crystals would react in time, or whether this interface could be grown. Other faces, endings or oxygen contents can give very different values."], "caution": "Some of these results are doubtful; see the notes after them.", "substrate": {"formula": "Ni3N", "space_group": "P6_322", "lattice_lengths_A": [4.57, 4.57, 4.228], "face": "(0001)", "cells_in_the_ending": 1, "outer_planes_before_relaxing": "N, Ni₃ at 1.1 Å, N at 2.1 Å", "on_the_relaxed_bare_face": "each element's outermost atom lies at a depth of 0.0 Å for N and 0.9 Å for Ni", "bare_work_function_eV": 5.63}, "film": {"formula": "LaZn", "space_group": "Pm-3m", "lattice_lengths_A": [3.736, 3.736, 3.736], "face": "(111)", "cells_in_the_ending": 1, "outer_planes_before_relaxing": "La, Zn at 1.1 Å, La at 2.2 Å", "on_the_relaxed_bare_face": "each element's outermost atom lies at a depth of 0.0 Å for La and 0.9 Å for Zn", "note": "The lattice lengths are the unstrained crystal's, and the bare levels the strained film's.", "bare_work_function_eV": 2.5}, "fit": "3 cells of LaZn(111) on 4 of Ni₃N(0001), with [1-21] along [11-20], in 72.4 Å² and 132 atoms; the film is strained by −0.1% and −0.1% in the plane and +0.2% along its normal", "values": {"work_of_separation_J_per_m2": 3.44, "shortest_distance_across_A": 2.1, "contact_potential_eV": -3.13}, "standard_errors": {"work_of_separation_J_per_m2": 0.01, "contact_potential_eV": 0.57, "shortest_distance_across_A": 0.14}, "definitions": {"work_of_separation_J_per_m2": "The energy to part the interface into two relaxed slabs, with the film still strained.", "shortest_distance_across_A": "The shortest distance between an atom of the substrate and one of the film.", "contact_potential_eV": "The film's work function less the substrate's, on the bare faces that join.", "standard_errors": "Rough allowances for tied endings, a field in a slab, charge in r²SCAN's bands or a semimetal's gap on the k-mesh. They aren't statistical, and leave out the method's own error."}, "search": ["the learned potential PET-MAD, with D3's dispersion, relaxed 64 placings of 4 pairs of endings, and has a work of separation of 3.48 J/m² for this one", "Ni₃N ends, before relaxing and in one cell of its face, in N, Ni₃ at 1.1 Å, N at 2.1 Å", "LaZn ends, before relaxing and in one cell of its face, in La, Zn at 1.1 Å, La at 2.2 Å"], "other_endings": ["in the same DFT with Ni₃N ending in Ni₃, N at 1.1 Å, Ni₃ at 2.1 Å and LaZn ending in Zn, La at 1.1 Å, Zn at 2.2 Å, which ranks 0.02 J/m² behind: contact potential −1.99 eV and work of separation 3.41 J/m², with a bare work function of 5.30 eV for Ni₃N, a bare work function of 3.31 eV for LaZn and Zn–Ni nearest across (its joined cell's furthest atom, of Zn, moved 1.80 Å; less sure, for a rearranged joined cell)", "in the same DFT with LaZn ending in Zn, La at 1.1 Å, Zn at 2.2 Å, which ranks 0.21 J/m² behind: contact potential −2.32 eV and work of separation 3.22 J/m², with a bare work function of 3.31 eV for LaZn and Zn–N nearest across (its joined cell's furthest atom, of Zn, moved 1.39 Å; less sure, for a rearranged joined cell)", "another pair of endings ties with the first, in this ranking or in the potential's alone, so its values could have come first"], "bonding": "shortest distance across 2.10 Å (Zn–N, the film's atom first); contacts within 1.17 times their covalent radii and 0.7 Å of both atoms' shortest: Zn–N 1.4 per nm² at 2.10 Å, La–N 15.2 per nm² at 2.35–2.85 Å, Zn–Ni 5.5 per nm² at 2.44–2.50 Å, La–Ni 18.0 per nm² at 2.47–3.12 Å", "structure": {"cell_A": [[9.141, 0.0, 0.0], [-4.57, 7.916, 0.0], [0.0, 0.0, 38.4]], "symbols": "Ni Ni Ni N Ni Ni Ni N Ni Ni Ni N Ni Ni Ni N Ni Ni Ni N Ni Ni Ni N Ni Ni Ni N Ni Ni Ni N Ni Ni Ni N Ni Ni Ni N Ni Ni Ni N Ni Ni Ni N Ni Ni Ni N Ni Ni Ni N Ni Ni Ni N Ni Ni Ni N Ni Ni Ni N Ni Ni Ni N Ni Ni Ni N Ni Ni Ni N Ni Ni Ni N Ni Ni Ni N Ni Ni Ni N Ni Ni Ni N Zn La Zn La Zn La Zn La Zn La Zn La Zn La Zn La Zn La Zn La Zn La Zn La Zn La Zn La Zn La Zn La Zn La Zn La", "substrate_atoms": 96, "positions_from_the_learned_potential_A": [[-1.47, 7.86, 7.36], [-1.5, 2.71, 7.36], [0.69, 1.3, 7.36], [2.28, 1.32, 8.19], [8.38, 1.3, 9.38], [1.54, 2.65, 9.37], [1.51, 0.01, 9.38], [-0.0, 2.64, 10.41], [3.07, 0.0, 11.46], [7.6, 2.66, 11.46], [0.75, 1.3, 11.47], [2.29, 1.32, 12.51], [8.39, 1.29, 13.57], [1.49, 2.64, 13.52], [1.51, 0.02, 13.61], [-0.04, 2.65, 14.62], [3.11, 0.02, 15.64], [7.49, 2.61, 15.61], [0.65, 1.41, 15.83], [2.16, 1.45, 16.87], [8.05, 1.33, 18.11], [1.19, 1.97, 18.46], [-2.43, 7.8, 17.82], [-0.13, 1.54, 19.78], [0.81, 3.9, 7.36], [-3.79, 6.67, 7.36], [-1.6, 5.26, 7.36], [-0.0, 5.28, 8.19], [6.1, 5.26, 9.38], [-0.75, 6.6, 9.37], [-0.78, 3.96, 9.38], [-2.29, 6.6, 10.41], [0.79, 3.96, 11.46], [5.32, 6.62, 11.46], [-1.54, 5.25, 11.47], [0.0, 5.28, 12.51], [6.08, 5.27, 13.61], [-0.75, 6.61, 13.57], [-0.82, 3.96, 13.55], [-2.28, 6.6, 14.68], [0.95, 3.98, 15.46], [-3.8, 6.69, 15.77], [-1.45, 5.23, 15.62], [0.27, 5.13, 16.7], [-2.84, 5.28, 17.69], [-0.64, 6.3, 17.7], [-0.47, 3.6, 17.36], [-1.98, 6.39, 19.03], [3.1, 7.86, 7.36], [3.07, 2.71, 7.36], [5.26, 1.3, 7.36], [6.86, 1.32, 8.19], [3.81, 1.3, 9.38], [6.11, 2.65, 9.37], [6.08, 0.01, 9.38], [4.57, 2.64, 10.41], [7.64, 0.0, 11.46], [3.03, 2.66, 11.46], [5.32, 1.3, 11.47], [6.86, 1.32, 12.51], [3.83, 1.28, 13.55], [6.07, 2.65, 13.56], [6.07, 0.02, 13.59], [4.55, 2.65, 14.64], [7.6, 0.07, 15.69], [2.96, 2.58, 15.56], [5.23, 1.34, 15.77], [6.76, 1.37, 16.82], [3.57, 2.04, 17.85], [6.0, 2.66, 18.0], [1.43, 7.87, 17.77], [4.58, 2.8, 19.28], [5.38, 3.9, 7.36], [0.78, 6.67, 7.36], [2.97, 5.26, 7.36], [4.57, 5.28, 8.19], [1.52, 5.26, 9.38], [3.82, 6.6, 9.37], [3.79, 3.96, 9.38], [2.28, 6.6, 10.41], [5.36, 3.96, 11.46], [0.75, 6.62, 11.46], [3.03, 5.25, 11.47], [4.57, 5.28, 12.51], [1.57, 5.31, 13.52], [3.86, 6.66, 13.56], [3.77, 3.94, 13.55], [2.34, 6.62, 14.62], [5.28, 3.95, 15.78], [0.83, 6.59, 15.7], [3.14, 5.23, 15.55], [4.58, 5.36, 16.83], [1.41, 5.14, 18.28], [3.31, 6.47, 17.62], [4.17, 4.33, 18.3], [2.01, 6.7, 19.15], [5.68, 3.73, 31.04], [7.2, 1.09, 30.49], [-0.41, 3.73, 29.45], [5.68, 3.73, 28.14], [7.21, 1.09, 27.22], [-0.4, 3.73, 26.1], [5.69, 3.73, 25.02], [7.08, 1.06, 23.92], [-0.8, 3.84, 22.89], [5.15, 3.6, 21.48], [7.25, 1.2, 20.8], [-0.94, 4.02, 19.74], [1.11, 6.37, 31.04], [2.63, 3.73, 30.49], [4.16, 6.37, 29.45], [1.11, 6.37, 28.14], [2.64, 3.73, 27.22], [4.17, 6.36, 26.1], [1.12, 6.36, 25.02], [2.66, 3.81, 24.07], [4.42, 6.55, 22.83], [1.58, 6.05, 21.46], [2.46, 3.53, 19.83], [4.75, 6.97, 19.61], [1.11, 1.09, 31.04], [-1.94, 6.37, 30.49], [4.16, 1.09, 29.45], [1.11, 1.09, 28.14], [-1.93, 6.37, 27.22], [4.17, 1.09, 26.1], [1.12, 1.09, 25.02], [-1.88, 6.31, 24.18], [4.05, 0.87, 22.92], [1.08, 1.59, 21.83], [-2.01, 6.37, 21.4], [4.27, 0.37, 19.77]], "relaxed_positions_A": [[-1.47, 7.86, 7.36], [-1.5, 2.71, 7.36], [0.69, 1.3, 7.36], [2.28, 1.32, 8.19], [8.38, 1.3, 9.38], [1.54, 2.65, 9.37], [1.51, 0.01, 9.38], [-0.0, 2.64, 10.41], [3.07, 0.0, 11.46], [7.6, 2.66, 11.46], [0.75, 1.3, 11.47], [2.29, 1.32, 12.51], [8.39, 1.29, 13.58], [1.52, 2.64, 13.56], [1.49, 0.03, 13.6], [-0.01, 2.62, 14.64], [3.12, -0.03, 15.57], [7.54, 2.59, 15.65], [0.73, 1.39, 15.84], [1.99, 2.01, 17.08], [8.04, 1.44, 18.08], [1.03, 2.33, 18.59], [-2.5, 8.23, 17.73], [-0.32, 1.75, 19.83], [0.81, 3.9, 7.36], [-3.79, 6.67, 7.36], [-1.6, 5.26, 7.36], [-0.0, 5.28, 8.19], [6.1, 5.26, 9.38], [-0.75, 6.6, 9.37], [-0.78, 3.96, 9.38], [-2.29, 6.6, 10.41], [0.79, 3.96, 11.46], [5.32, 6.62, 11.46], [-1.54, 5.25, 11.47], [0.0, 5.28, 12.51], [6.08, 5.25, 13.6], [-0.75, 6.62, 13.54], [-0.79, 3.93, 13.55], [-2.31, 6.6, 14.64], [0.89, 3.99, 15.55], [-3.84, 6.7, 15.73], [-1.45, 5.25, 15.56], [0.19, 5.21, 16.76], [-2.81, 5.48, 17.58], [-0.75, 6.6, 17.54], [-0.7, 3.79, 17.44], [-2.1, 6.71, 18.82], [3.1, 7.86, 7.36], [3.07, 2.71, 7.36], [5.26, 1.3, 7.36], [6.86, 1.32, 8.19], [3.81, 1.3, 9.38], [6.11, 2.65, 9.37], [6.08, 0.01, 9.38], [4.57, 2.64, 10.41], [7.64, 0.0, 11.46], [3.03, 2.66, 11.46], [5.32, 1.3, 11.47], [6.86, 1.32, 12.51], [3.81, 1.31, 13.56], [6.08, 2.65, 13.58], [6.07, 0.01, 13.58], [4.57, 2.65, 14.68], [7.66, 0.01, 15.72], [3.0, 2.59, 15.65], [5.25, 1.26, 15.71], [6.77, 1.3, 16.78], [3.44, 2.39, 18.11], [5.91, 2.53, 17.87], [1.54, 7.84, 17.81], [4.92, 2.88, 19.47], [5.38, 3.9, 7.36], [0.78, 6.67, 7.36], [2.97, 5.26, 7.36], [4.57, 5.28, 8.19], [1.52, 5.26, 9.38], [3.82, 6.6, 9.37], [3.79, 3.96, 9.38], [2.28, 6.6, 10.41], [5.36, 3.96, 11.46], [0.75, 6.62, 11.46], [3.03, 5.25, 11.47], [4.57, 5.28, 12.51], [1.56, 5.28, 13.54], [3.86, 6.65, 13.54], [3.8, 3.94, 13.55], [2.35, 6.61, 14.61], [5.28, 3.95, 15.82], [0.87, 6.55, 15.69], [3.17, 5.25, 15.55], [4.58, 5.33, 16.91], [1.01, 5.37, 18.48], [3.16, 6.15, 17.76], [4.54, 4.39, 18.56], [1.95, 6.73, 19.31], [5.46, 3.81, 31.18], [6.98, 1.17, 30.63], [-0.63, 3.81, 29.59], [5.46, 3.8, 28.28], [6.99, 1.16, 27.36], [-0.63, 3.8, 26.24], [5.47, 3.8, 25.16], [6.97, 1.18, 24.12], [-0.86, 3.96, 23.02], [5.05, 3.69, 21.72], [7.24, 1.29, 21.13], [-1.38, 4.13, 19.78], [0.89, 6.44, 31.18], [2.41, 3.81, 30.63], [3.94, 6.45, 29.59], [0.89, 6.44, 28.28], [2.42, 3.8, 27.36], [3.94, 6.44, 26.24], [0.9, 6.44, 25.16], [2.39, 3.8, 24.13], [4.25, 6.78, 22.95], [1.43, 6.24, 21.61], [2.44, 3.91, 19.82], [4.65, 7.16, 19.59], [0.89, 1.17, 31.18], [-2.16, 6.45, 30.63], [3.94, 1.17, 29.59], [0.89, 1.16, 28.28], [-2.15, 6.44, 27.36], [3.94, 1.16, 26.24], [0.9, 1.16, 25.16], [-2.14, 6.45, 24.28], [3.93, 0.89, 23.01], [1.03, 1.79, 21.75], [-2.09, 6.61, 21.5], [4.28, 0.48, 19.74]], "largest_force_eV_per_A": 0.039}, "notes_on_the_results": {"warnings": ["The joined cell has rearranged, moving an atom of N in Ni₃N by 1.4 Å, and another search could end elsewhere.", "The crystals have begun to react or mix, and the values include that. These atoms have lost at least half of their shortest bonds to their own crystal, and are bonded to the other: 1 Ni of Ni₃N (from N to La).", "In the joined cell, through much of the slab of LaZn, some distances between neighbours have changed by about 0.4 Å beyond any strain, so it may no longer have the structure that is named."]}, "run_times": ["structure search with the learned potential PET-MAD and D3 (132 atoms): 350 s on 16 vCPUs (AMD EPYC).", "r²SCAN+rVV10 relaxation of a slab in our DFT code, 7 runs (36 to 132 atoms): 63 to 1,528 s each on 16 vCPUs (Intel Xeon).", "r²SCAN+rVV10 single point of a slab in our DFT code, 7 runs (36 to 132 atoms): 77 to 650 s each on 16 vCPUs (Intel Xeon)."]}